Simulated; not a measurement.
{"formula": "La4Co2In5", "space_group": "P2/m", "property": "magnetic ground state among collinear orders", "method": {"name": "r²SCAN", "program": "dft", "known_error": "On metals of V to Ni other than oxides and halides in our tests, it told rightly whether a magnet has a net moment or is an antiferromagnet in 82 of 96, made strong magnets' net moments 14% too large on average, and gave moments to 13 of 22 that have no magnetic order. Its competing phases and elements may have used any of our builds. Put on one zero, their energies agreed within 0.13 meV per atom in nine of ten, but about one magnetic run in fifty ended in another state."}, "notes": ["The moments are spins alone, and a site's is that within a sphere whose radius is about 0.4 of its atom's shortest bond.", "A label such as La1 counts that element's sites, in the structure's order.", "Moments that are too large can reverse the polarisation's sign, as they do in iron.", "r²SCAN puts the magnetic metals Cr, Fe and Co too low in energy beside many of their compounds, so one that has been made can seem unstable, most of all where that element is among its competing phases.", "In our tests r²SCAN made most magnetic metals' net moments too large, a few by over half. A weak moment can be several times too large, and even a large one may not be real."], "caution": "Some of these results are doubtful; see the notes after them.", "structure": {"cell": {"a": 7.983, "b": 3.723, "c": 9.977, "beta": 95.87}, "sites": [["La", "2m", 0.2624, 0, 0.5544], ["La", "2m", 0.3394, 0, 0.1506], ["Co", "2n", 0.4439, 0.5, 0.3834], ["In", "1b", 0, 0.5, 0], ["In", "2n", 0.0535, 0.5, 0.3045], ["In", "2n", 0.3083, 0.5, 0.8463]], "relaxed_in": "r²SCAN", "starting_structure": "a calculated one from the Alexandria database"}, "values": {"magnetic_order": "ferromagnetic", "kind_of_order_is_decided_in_this_method": false, "net_moment_μB_per_formula_unit": 1.38, "magnetisation_T": 0.054, "site_moments_μB": {"La1": -0.16, "La2": -0.12, "Co": 1.5}, "spin_polarisation_at_fermi_level_percent": -20, "list_of_orders": [{"order": "spins opposed in none of the Co–Co pairs at 2.41 Å, none at 3.72 Å, all at 7.68 Å and none at 7.79 Å", "energy_meV_per_magnetic_atom": -0.1}, {"order": "parallel spins", "energy_meV_per_magnetic_atom": 0}, {"order": "spins opposed in none of the Co–Co pairs at 2.41 Å, none at 3.72 Å, none at 7.68 Å and all at 7.79 Å", "energy_meV_per_magnetic_atom": 1.0}, {"order": "spins opposed in none of the Co–Co pairs at 2.41 Å, none at 3.72 Å, all at 7.68 Å and all at 7.79 Å", "energy_meV_per_magnetic_atom": 2.4}, {"order": "spins opposed in all of the Co–Co pairs at 2.41 Å, none at 3.72 Å, none at 7.68 Å and all at 7.79 Å", "energy_meV_per_magnetic_atom": 161}]}, "ground_state": {"method": "r²SCAN", "program": "dft", "energy_above_hull_meV_per_atom": 167}, "notes_on_the_results": {"notes": ["By their coarse meshes of k-points, the list's energies can be several meV off.", "The polarisation is averaged over about 0.1 eV, and is negative since it favours the minority spin.", "The magnetic order is undecided, since the lowest states are too close to rank with confidence. One of them has opposed spins and no net moment, and the values are for another.", "This is the lowest state found from 18 collinear starts. The list's distances and energies, per Co, are from rougher runs with fewer k-points, on the structure relaxed from parallel spins. With the full k-points, and relaxed only where that promised a gain, the best other state lies 2.2 meV per Co higher. The list leaves out further states, from +56 up."]}}